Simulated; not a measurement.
{"formula": "LaYTe2", "space_group": "R3m", "property": "orbital make-up of the electronic states", "method": {"name": "r²SCAN+rVV10, with Löwdin's projections of the states", "program": "our DFT code", "known_error": "In our tests on 61 crystals, our DFT code and VASP agreed within 0.05 eV on a centre and 1 point on a share nine times in ten, but another choice of orbitals often changes a share by 10 to 60% of itself, and typically moves a centre by 0.1 eV, or by 0.3 for an early metal's d and 0.7 for a metal's p."}, "notes": ["Our DFT code projects the states on free atoms' orbitals, made orthogonal by Löwdin's method, and our own script averages over energy, so counts and shares are approximate.", "A shell's centre is the mean energy of the middle 80% of its filled states, over all its element's atoms, and its marks are the means around their 10% and 90% points. Its count includes its share of the bonds, so a formally empty shell has one too.", "Energies are from the Fermi level, and states are counted down to −12 eV, or −17 for La 5d, Y 4d, Te 5s and Te 5p. A shell may have gaps between its marks, so its centre is a mean and needn't be a level. Weight in a distant band can pull a mark far out, and the centre too.", "Densities of states are of both spins, and are converged to about 5%, except beside narrow peaks and in dips. Those at the Fermi level are averaged over about 0.1 eV, so beside a steep edge they take in its tail.", "The rest of the states lies in shells that aren't named, such as most elements' outer s, or in no orbital, as between the atoms. Most metals' empty p shells aren't projected on, so their neighbours' counts and shares take in part of that weight.", "The d shells of La and Y are wide enough to take in part of the neighbours' states, so their weight in the filled states and at the Fermi level can be too high.", "The f shell of La is empty in the free atom, so its count is mixed in from other states, and its weight in the filled states and at the Fermi level depends much on the projection.", "These states are calculated without spin–orbit coupling, which would split Te 5p."], "structure": {"cell": {"a": 4.331, "c": 23.245}, "sites": [["La", "3a", 0, 0, 0], ["Y", "3a", 0, 0, 0.1745], ["Te", "3a", 0, 0, 0.5808], ["Te", "3a", 0, 0, 0.7599]], "relaxed_in": "r²SCAN+rVV10", "starting_structure": "a calculated one from the Alexandria database"}, "values": {"filled_shells": {"La 5d": {"electrons_per_atom": 2.3, "centre_eV": -2.67, "lower_mark_eV": null, "upper_mark_eV": -0.4}, "La 4f": {"electrons_per_atom": 0.1, "centre_eV": -2.48, "lower_mark_eV": -4.6, "upper_mark_eV": -0.2}, "Y 4d": {"electrons_per_atom": 2.1, "centre_eV": null, "lower_mark_eV": null, "upper_mark_eV": -0.5}, "Te 5s": {"electrons_per_atom": 1.6, "centre_eV": -12.46, "lower_mark_eV": -12.8, "upper_mark_eV": -12.2}, "Te 5p": {"electrons_per_atom": 4.4, "centre_eV": -4.18, "lower_mark_eV": -5.4, "upper_mark_eV": -3.2}}, "states_at_the_fermi_level_per_eV_per_atom": 0.36, "mean_states_per_eV_per_atom_in_ranges_from_the_fermi_level": {"−1.5 to 0 eV": 0.33, "−0.3 to 0 eV": 0.24, "0 to 0.3 eV": 0.52, "0 to 1.5 eV": 1.64}, "shares_at_the_fermi_level_percent": {"La 5d": 42, "Y 4d": 35, "La 4f": 9, "Te 5p": 5, "the rest": 9}, "states_at_the_fermi_level_per_eV_per_atom_of_its_element": {"La 5d": 0.61, "La 4f": 0.13, "Y 4d": 0.51, "Te 5s": 0.004, "Te 5p": 0.033}}, "ground_state": {"method": "r²SCAN+rVV10", "program": "our DFT code", "energy_above_hull_meV_per_atom": 14, "magnetic_order": "none"}, "notes_on_the_results": {"notes": ["Part of Y 4d lies far down, among the s bands, which pull its lower mark down to −9.1 eV, and can pull its centre too, which comes out at −3.42 eV, so neither is given as a value.", "Part of La 5d lies far down, among the s bands, which pull its lower mark down to −8.1 eV, so that isn't given as a value.", "Within 1.5 eV of the Fermi level the density of states, per eV and atom and averaged over about 0.1 eV, is highest (6.70) at the upper end of that range. Unaveraged, it is under 0.002, as in a gap or a very light band, from about −2.52 to −1.42 eV."]}, "run_times": {"this_property": ["Our DFT code, r²SCAN+rVV10 single point with density of states (4 atoms, 10×10×10 k-mesh, 18×18×18 k-mesh for the density of states): 26 s on 16 vCPUs (AMD EPYC)."]}}